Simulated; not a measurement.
{"material": "amorphous SiO₂/largely crystalline HfO₂ with an oxide layer of 75% Nd and 25% In", "family": "dipole layers between amorphous silica and largely crystalline hafnia", "design": {"dopant": "In", "codopant": "Nd", "share": 75}, "added_cations_1e14_per_cm2": {"In": 1.81, "Nd": 5.44}, "method": "Learned potentials made this structure. NEP89 quenched the two films, and PET-MAD relaxed them, and then, with every mass set to 25 u, melted the middle of the stack at 5000 K, held it at 3200 K for 4.5 ps, cooled it to 1400 K in 9 ps and then to 100 K, and relaxed it. r²SCAN in our DFT code at 500 eV (PAW, Γ point, dipole correction) then relaxed it for up to 12 steps, towards 0.12 eV/Å. Atoms tagged 0 stayed where the potentials put them, and those tagged 2 moved as one body. The undoped stacks' and crystalline oxides' values were calculated beforehand in our DFT code, with the same PAW files. A threshold shift is the vacuum step of a blank, which is the same stack with a layer of HfO₂, less this stack's. The learned potential is poor for open 4f shells, so it melted La in place of Nd, and only the DFT relaxation tells the two apart. There Nd is trivalent, with its 4f electrons held in the core, so their levels are left out of the gap.", "check_against_measurements": "This method missed its check: for six elements, differences between mean shifts were 0.32 V off, where 0.25 was allowed and predicting no change gives 0.44. That supports a large change's direction, and not its size. The other quantities are unchecked. No measured shift was compared for In. No measured shift was compared for Nd.", "limits": "There is no silicon channel, gate metal or fixed charge, and the layer was put at the interface by hand. The potentials have no explicit long-range electrostatics. PET-MAD's energies favour large dipoles more than r²SCAN's do, so it probably exaggerates differences between layers. The slab's free faces can set its gap. The melt's height is fixed by an assumed volume for each oxide, which the added thickness mostly repeats.", "note": "This is one small glass. Its step scatters from glass to glass by 0.6 to 1.2 V, depending on the layer, so only the mean of many is a prediction. A state's shares are as our DFT code divides it among the atoms, and another division would give other shares.", "caution": "Some of these results are doubtful; see the notes after them.", "zero_of_the_shifts": "The blank only adds HfO₂ to HfO₂, which should shift nothing, yet its vacuum step lies 0.26 ± 0.05 V from that of the stack with no layer, for an unknown cause. So the zero of these shifts is unsure by about that much, and those from the blank were mostly more negative than the measured ones.", "threshold_shift_of_all_cells_V": {"mean": -0.506, "standard_error": 0.07, "cells": 128, "mean_from_the_stack_with_no_layer": -0.242}, "r2SCAN": {"vacuum_step_hafnia_less_silica_eV": -1.677, "slab_gap_eV": 3.837, "highest_filled_state_shares": {"Si": 0.01, "O": 0.95, "Hf": 0.02, "Nd": 0.01, "In": 0.01}, "lowest_empty_state_shares": {"Si": 0.01, "O": 0.56, "Hf": 0.09, "Nd": 0.09, "In": 0.24}, "threshold_shift_V": -0.256, "largest_force_left_eV_per_angstrom": 1.249, "dopants": {"In": {"effective_coordination_number": 4.91, "oxygen_bond_angstrom": 2.117, "share_of_its_oxygens_on_Si": 0.11, "share_of_its_oxygens_on_Hf": 0.67}, "Nd": {"effective_coordination_number": 5.38, "oxygen_bond_angstrom": 2.388, "share_of_its_oxygens_on_Si": 0.43, "share_of_its_oxygens_on_Hf": 0.57}}, "Si_O_Si_bridges": 43, "oxygens_on_one_Si": 10, "O_O_bonds": 0}, "structure_from_the_learned_potentials": {"cell_angstrom": [10.5, 10.5, 29.0], "elements": "Si O O O O Si Si O O O Si O Si O O Si Si O Si Si O O O O O O O Si O O Si O O O O O O O Si O Si Si O O Si O Si O O O O Si O O O O Si O O O Si O O Si O O Si O O Si Si Si O Hf Hf O O O O O O O O Hf O Hf O O O O O Hf O Hf O Hf O O O O O Hf Hf O O Hf Hf O O O O O Hf Hf O O O O Hf Hf O O O O Hf Hf O O O O Hf Hf O O Hf Hf O Hf Hf O O O Hf O Nd In O Nd O O O O Nd O In Nd O O O Nd O Nd O O", "tags": "00000101101101110010101010110010110000110110010101101101111000011010010022122212111111222121212112212111221211122211112212211211122222211221221111111111111111111111", "positions_angstrom": [[2.89, 8.423, 5.611], [7.888, 6.806, 5.959], [8.286, 2.009, 6.937], [9.665, 8.575, 5.463], [4.387, 8.602, 5.035], [1.743, 0.013, 12.136], [6.776, 9.222, 8.492], [4.269, 3.613, 9.476], [2.927, 6.498, 11.743], [8.072, 8.752, 7.628], [0.234, 0.206, 14.898], [9.874, 5.751, 10.574], [1.938, 3.24, 6.678], [7.089, 0.064, 9.305], [1.641, 4.814, 13.408], [8.683, 5.145, 9.651], [1.843, 8.073, 8.152], [3.144, 2.26, 6.198], [9.699, 6.893, 11.72], [1.388, 6.0, 6.153], [6.036, 2.114, 10.445], [4.971, 0.527, 5.446], [2.648, 9.116, 12.116], [1.742, 9.541, 5.253], [8.638, 3.545, 9.829], [8.966, 5.626, 8.147], [7.282, 5.719, 10.291], [9.079, 2.683, 11.146], [0.643, 9.047, 7.611], [0.4, 2.81, 6.374], [0.736, 1.278, 9.832], [2.182, 4.626, 5.915], [6.292, 6.972, 12.291], [8.334, 1.248, 11.243], [7.006, 9.18, 5.2], [5.868, 2.868, 5.89], [1.496, 6.551, 7.684], [10.315, 5.756, 5.855], [2.104, 7.807, 11.313], [6.37, 8.102, 9.628], [8.16, 8.385, 6.034], [6.877, 0.718, 10.776], [6.117, 10.366, 11.865], [10.125, 0.452, 5.983], [8.85, 5.644, 6.524], [2.319, 1.668, 9.717], [0.329, 9.528, 6.073], [2.171, 8.078, 9.711], [4.987, 1.571, 7.949], [2.27, 4.119, 10.924], [0.572, 7.697, 11.801], [9.874, 1.693, 6.955], [0.853, 10.432, 10.734], [2.826, 1.154, 12.409], [2.157, 7.042, 5.175], [8.48, 7.905, 11.237], [7.002, 7.255, 10.867], [4.143, 4.482, 12.956], [9.249, 6.319, 13.148], [5.635, 9.435, 7.365], [4.702, 1.822, 6.357], [6.578, 3.609, 8.251], [3.113, 8.473, 7.228], [2.758, 4.936, 12.244], [0.133, 2.374, 10.875], [1.97, 3.516, 8.263], [2.709, 3.249, 9.658], [10.328, 1.296, 8.44], [8.047, 4.34, 6.06], [5.496, 2.687, 9.029], [7.188, 3.207, 6.782], [5.518, 9.542, 5.752], [3.488, 2.147, 22.137], [10.487, 0.677, 23.53], [3.554, 10.204, 19.85], [6.984, 2.147, 22.141], [5.233, 4.634, 23.907], [5.239, 7.076, 23.958], [5.792, 7.038, 15.814], [5.24, 9.884, 23.903], [8.954, 5.842, 19.701], [1.834, 8.732, 20.265], [8.629, 0.678, 19.868], [2.402, 7.384, 18.726], [10.453, 8.306, 18.328], [1.405, 1.891, 17.465], [10.485, 4.675, 21.95], [10.482, 7.398, 22.145], [10.493, 9.926, 21.946], [8.704, 8.715, 20.294], [1.74, 9.881, 23.901], [6.519, 5.352, 16.586], [3.485, 4.676, 21.951], [3.364, 4.346, 19.698], [10.486, 2.15, 22.144], [7.107, 4.688, 19.806], [4.577, 0.986, 16.168], [3.486, 7.396, 22.147], [8.734, 4.634, 23.905], [8.644, 3.397, 20.29], [6.99, 7.394, 22.138], [0.12, 7.661, 16.322], [10.485, 4.446, 19.821], [1.399, 5.725, 19.308], [1.74, 1.823, 23.953], [3.488, 0.677, 23.528], [5.223, 2.283, 17.439], [8.732, 7.079, 23.965], [5.237, 8.964, 20.396], [7.534, 4.986, 14.917], [5.269, 0.786, 19.116], [3.492, 9.921, 21.946], [6.986, 5.928, 23.534], [8.734, 3.264, 22.432], [5.259, 3.764, 20.224], [10.062, 9.225, 15.221], [3.32, 2.894, 18.224], [1.689, 3.396, 20.382], [6.985, 0.679, 23.532], [8.735, 8.514, 22.429], [2.094, 7.313, 16.778], [1.733, 4.631, 23.906], [8.74, 9.887, 23.898], [10.243, 0.662, 17.915], [8.42, 7.487, 18.647], [1.735, 8.512, 22.429], [1.836, 0.665, 19.295], [0.382, 5.922, 15.501], [3.556, 9.053, 18.266], [5.234, 1.828, 23.96], [5.235, 3.266, 22.432], [5.239, 8.512, 22.431], [1.73, 7.073, 23.959], [6.986, 9.924, 21.949], [10.481, 5.927, 23.535], [6.896, 10.128, 19.886], [7.127, 1.325, 17.026], [1.737, 3.265, 22.43], [3.483, 5.926, 23.537], [6.339, 2.218, 13.836], [8.734, 1.827, 23.959], [6.987, 4.672, 21.95], [10.487, 10.039, 19.581], [10.414, 3.245, 18.189], [4.696, 0.628, 13.5], [8.647, 2.072, 18.295], [7.129, 9.043, 18.237], [10.051, 4.191, 14.344], [6.601, 9.726, 14.791], [7.068, 3.664, 18.046], [8.748, 3.524, 12.465], [9.596, 1.411, 14.946], [2.725, 5.076, 15.588], [0.686, 0.029, 13.355], [7.581, 1.057, 15.0], [6.428, 4.313, 12.822], [6.746, 6.232, 18.516], [1.456, 0.571, 15.899], [3.865, 6.035, 18.796], [5.355, 9.23, 16.789], [1.522, 3.335, 16.027], [7.558, 7.632, 14.226], [5.016, 4.081, 16.363], [8.676, 7.093, 16.678]]}, "structure_after_r2SCAN": {"cell_angstrom": [10.5, 10.5, 29.0], "elements": "Si O O O O Si Si O O O Si O Si O O Si Si O Si Si O O O O O O O Si O O Si O O O O O O O Si O Si Si O O Si O Si O O O O Si O O O O Si O O O Si O O Si O O Si O O Si Si Si O Hf Hf O O O O O O O O Hf O Hf O O O O O Hf O Hf O Hf O O O O O Hf Hf O O Hf Hf O O O O O Hf Hf O O O O Hf Hf O O O O Hf Hf O O O O Hf Hf O O Hf Hf O Hf Hf O O O Hf O Nd In O Nd O O O O Nd O In Nd O O O Nd O Nd O O", "tags": "00000101101101110010101010110010110000110110010101101101111000011010010022122212111111222121212112212111221211122211112212211211122222211221221111111111111111111111", "positions_angstrom": [[2.89, 8.423, 5.611], [7.888, 6.806, 5.959], [8.286, 2.009, 6.937], [9.665, 8.575, 5.463], [4.387, 8.602, 5.035], [1.416, -0.042, 12.12], [6.776, 9.222, 8.492], [4.246, 3.618, 9.532], [2.731, 6.53, 11.769], [8.072, 8.752, 7.628], [-0.391, 0.007, 14.599], [9.69, 5.766, 10.721], [1.938, 3.24, 6.678], [7.057, 0.089, 9.256], [1.212, 4.934, 13.269], [8.656, 5.131, 9.642], [1.843, 8.073, 8.152], [3.144, 2.26, 6.198], [9.58, 6.937, 11.847], [1.388, 6.0, 6.153], [6.024, 2.152, 10.435], [4.971, 0.527, 5.446], [2.481, 9.154, 12.13], [1.742, 9.541, 5.253], [8.696, 3.527, 9.716], [8.966, 5.626, 8.147], [7.189, 5.647, 10.138], [8.971, 2.646, 11.061], [0.643, 9.047, 7.611], [0.4, 2.81, 6.374], [0.697, 1.294, 9.835], [2.182, 4.626, 5.915], [5.909, 6.72, 12.036], [8.273, 1.188, 11.198], [7.006, 9.18, 5.2], [5.868, 2.868, 5.89], [1.496, 6.551, 7.684], [10.315, 5.756, 5.855], [1.97, 7.847, 11.294], [6.342, 8.088, 9.574], [8.16, 8.385, 6.034], [6.807, 0.702, 10.734], [5.954, 10.323, 11.719], [10.125, 0.452, 5.983], [8.85, 5.644, 6.524], [2.285, 1.707, 9.775], [0.329, 9.528, 6.073], [2.149, 8.094, 9.711], [4.987, 1.571, 7.949], [2.143, 4.18, 10.873], [0.404, 7.776, 11.658], [9.874, 1.693, 6.955], [0.768, 10.385, 10.601], [2.327, 1.191, 12.514], [2.157, 7.042, 5.175], [8.192, 7.772, 11.476], [6.816, 7.115, 10.771], [3.769, 4.472, 13.079], [9.318, 6.559, 13.39], [5.635, 9.435, 7.365], [4.702, 1.822, 6.357], [6.578, 3.609, 8.251], [3.113, 8.473, 7.228], [2.476, 4.979, 12.246], [0.046, 2.329, 10.921], [1.97, 3.516, 8.263], [2.665, 3.285, 9.679], [10.328, 1.296, 8.44], [8.047, 4.34, 6.06], [5.469, 2.708, 9.01], [7.188, 3.207, 6.782], [5.518, 9.542, 5.752], [2.85, 2.059, 21.488], [9.85, 0.588, 22.881], [2.905, 10.052, 19.236], [6.346, 2.058, 21.492], [4.595, 4.546, 23.257], [4.601, 6.987, 23.308], [5.178, 6.846, 15.237], [4.602, 9.795, 23.254], [8.35, 5.766, 19.029], [1.144, 8.633, 19.613], [7.967, 0.566, 19.374], [1.56, 7.333, 17.901], [9.924, 8.026, 17.59], [0.815, 1.735, 16.975], [9.847, 4.586, 21.3], [9.844, 7.31, 21.495], [9.855, 9.837, 21.296], [8.142, 8.591, 19.618], [1.103, 9.792, 23.251], [6.025, 5.22, 16.03], [2.847, 4.587, 21.302], [2.705, 4.318, 19.026], [9.848, 2.061, 21.494], [6.5, 4.642, 19.186], [4.023, 0.75, 15.669], [2.848, 7.307, 21.498], [8.096, 4.546, 23.256], [8.059, 3.339, 19.679], [6.352, 7.306, 21.489], [-0.506, 7.301, 15.509], [9.896, 4.42, 19.167], [0.866, 5.728, 18.957], [1.102, 1.734, 23.304], [2.851, 0.588, 22.879], [4.65, 2.107, 16.886], [8.094, 6.99, 23.315], [4.622, 8.836, 19.748], [7.077, 4.882, 14.398], [4.583, 0.703, 18.594], [2.854, 9.832, 21.297], [6.348, 5.84, 22.884], [8.097, 3.176, 21.783], [4.619, 3.767, 19.55], [9.157, 9.191, 14.848], [2.715, 2.829, 17.603], [1.071, 3.307, 19.726], [6.347, 0.59, 22.883], [8.098, 8.426, 21.78], [1.483, 7.33, 15.88], [1.096, 4.542, 23.256], [8.102, 9.799, 23.248], [9.589, 0.528, 17.442], [7.822, 7.393, 17.956], [1.098, 8.423, 21.78], [1.246, 0.585, 18.758], [-0.235, 5.38, 15.817], [2.863, 8.861, 17.677], [4.596, 1.739, 23.31], [4.597, 3.178, 21.782], [4.601, 8.424, 21.781], [1.092, 6.985, 23.31], [6.349, 9.836, 21.299], [9.843, 5.838, 22.886], [6.241, 10.053, 19.22], [6.547, 1.186, 16.648], [1.099, 3.176, 21.78], [2.845, 5.838, 22.887], [5.966, 2.114, 13.592], [8.096, 1.739, 23.31], [6.349, 4.584, 21.301], [9.851, 9.873, 19.009], [9.852, 3.134, 17.602], [4.332, 0.58, 13.226], [8.079, 2.002, 17.846], [6.48, 8.929, 17.593], [9.787, 3.887, 14.257], [5.985, 9.569, 14.44], [6.553, 3.612, 17.47], [8.473, 3.522, 12.29], [9.126, 1.363, 14.592], [2.373, 4.836, 15.417], [0.17, -0.251, 13.1], [7.144, 0.788, 14.685], [6.048, 4.14, 12.516], [6.098, 6.185, 17.943], [0.839, 0.268, 15.598], [2.967, 5.777, 17.594], [4.645, 8.873, 16.257], [1.076, 3.02, 15.459], [7.073, 7.606, 13.905], [4.543, 3.892, 15.829], [7.952, 6.939, 15.999]]}, "notes_on_the_results": {"known_limit": "Where our DFT code holds a lanthanide's 4f shell in the core, it uses pslibrary's PAW files with an added f projector. That projector was set by agreement with VASP, so a repeat in VASP isn't wholly independent. "}, "run_times": ["melt and quench of 2 cells with the learned potential PET-MAD, 64 runs (164 atoms): 2,383 to 6,488 s each on 4 vCPUs (AMD EPYC, Intel Xeon).", "r²SCAN relaxation in our DFT code, 128 runs (164 atoms): 178 to 1,226 s each on 16 vCPUs (AMD EPYC, Intel Xeon).", "HSE06 single point in our DFT code, 4 runs (164 atoms): 500 to 1,017 s each on 16 vCPUs (AMD EPYC, Intel Xeon)."]}